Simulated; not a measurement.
{"formula": "Pd2PtCu2", "space_group": "Cmmm", "property": "relaxed structure and formation energy", "method": {"name": "r²SCAN", "program": "dft", "known_error": "On alloys and other crystals with few anions or none in our tests, it missed measured formation enthalpies by 0.05 eV per atom and volumes by 1.5% on average. Its competing phases and elements may have used any of our builds. Put on one zero, their energies agreed within 0.13 meV per atom in nine of ten, but about one magnetic run in fifty ended in another state."}, "notes": ["A learned potential took the relaxation's first steps, and DFT finished it. No distortion of lower symmetry was looked for, except any that an order of spins or orbitals brings, so the crystal may be unstable against one.", "The values with spin–orbit coupling rest on a further run, with no atom moved. All the others leave it out.", "The hull is built from a list of measured and predicted phases of these elements, in the same method. Most of those were relaxed by a learned potential and then loosely by DFT, which in a few left the potential's cell as it was.", "In our tests the cohesive energies of 22 transition metals missed by 0.4 eV per atom on average, and a compound carries its elements' errors in proportion.", "The states at the Fermi level are averaged over about 0.1 eV.", "The formation energy is relative to fcc Pd (ferromagnetic in r²SCAN, unlike the real metal; the moments lower that metal by about 10 meV per Pd atom), fcc Pt and fcc Cu.", "Our list of phases has no other structure of this formula, so none was compared."], "structure": {"cell": {"a": 2.726, "b": 19.065, "c": 2.698}, "sites": [["Pd", "4i", 0, 0.1889, 0], ["Pt", "2a", 0, 0, 0], ["Cu", "4j", 0, 0.4052, 0.5]], "relaxed_in": "r²SCAN", "before_relaxation": {"source": "a calculated one from the Alexandria database", "space_group": "Cmmm", "cell": {"a": 2.752, "b": 19.372, "c": 2.721}, "sites": [["Pd", "4i", 0, 0.1893, 0], ["Pt", "2a", 0, 0, 0], ["Cu", "4j", 0, 0.4051, 0.5]]}}, "values": {"formation_energy_eV_per_atom": -0.044, "energy_above_hull_meV_per_atom": 83, "cohesive_energy_eV_per_atom": 4.38, "band_gap_eV": 0.0, "states_at_fermi_level_per_eV_per_atom": 0.72, "unenhanced_sommerfeld_coefficient_mJ_per_K2_per_mol_of_atoms": 1.7, "density_g_per_cm3": 12.67, "volume_Å3_per_atom": 14.02, "magnetic_order": "none", "formation_energy_with_spin_orbit_eV_per_atom": -0.039, "band_gap_with_spin_orbit_eV": 0.0, "states_at_fermi_level_with_spin_orbit_per_eV_per_atom": 0.78, "dimensions_of_bonding": 3, "is_polar": false, "nearest_neighbours_Å": {"Pd–Cu": 2.63, "Pt–Cu": 2.64}, "neighbours": {"Pd": "4 Cu at 2.63 Å and 6 Pd (4 at 2.70 and 2 at 2.73 Å)", "Pt": "8 Cu at 2.64 Å and 4 Pt (2 at 2.70 and 2 at 2.73 Å) [cuboctahedron]", "Cu": "4 Pd at 2.63 Å, 4 Pt at 2.64 Å and 4 Cu (2 at 2.70 and 2 at 2.73 Å) [cuboctahedron]"}, "shortest_distances_of_other_pairs_Å": {"Pd–Pt": 3.6}, "lowest_mixture_of_other_formulas": [{"formula": "PdCu", "space_group": "Pm-3m", "share_of_atoms": 0.4, "formation_energy_eV_per_atom": -0.124, "structure_is_from": "the Materials Project"}, {"formula": "Pd2PtCu", "space_group": "Cmmm", "share_of_atoms": 0.4, "formation_energy_eV_per_atom": -0.102, "structure_is_from": "Alexandria"}, {"formula": "PtCu", "space_group": "R-3m", "share_of_atoms": 0.2, "formation_energy_eV_per_atom": -0.184, "structure_is_from": "the Materials Project"}], "energy_above_that_mixture_meV_per_atom": 83}, "notes_on_the_results": {"notes": ["No lower state came from starting with parallel or opposed spins."]}, "run_times": {"relaxation_and_ground_state": ["The learned potential PET-MAD, first guess at the structure, which DFT may not use (5 atoms): 13 s on 4 vCPUs (Intel Xeon).", "r²SCAN single point, 12 runs: from 13 s (5 atoms, 484 k-points, light settings) to 42 s (10 atoms, 224 k-points, spin-polarised, light settings) on 4 vCPUs (Intel Xeon), summing to 5.3 min.", "r²SCAN single point (10 atoms, 242 k-points, spin-polarised, light settings): 16 s on 16 vCPUs (Intel Xeon).", "r²SCAN relaxation (5 atoms, 504 k-points, 5 steps): 29 s on 4 vCPUs (Intel Xeon).", "r²SCAN relaxation (5 atoms, 1,232 k-points, 5 steps): 11 s on 16 vCPUs (Intel Xeon).", "r²SCAN single point with band energies (5 atoms, 560 k-points, bands at 529 k-points): 44 s on 4 vCPUs (Intel Xeon).", "r²SCAN single point with density of states (5 atoms, 324 k-points, 2,592-point k-mesh for the density of states): 28 s on 4 vCPUs (Intel Xeon).", "r²SCAN+SOC single point with density of states (5 atoms, 324 k-points, 2,592-point k-mesh for the density of states): 21 s on 16 vCPUs (Intel Xeon).", "Together these used 41 vCPU-minutes."]}}